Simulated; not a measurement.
{"formula": "HgV2(P2O7)2", "space_group": "P-1", "property": "refractive index and optical absorption", "method": {"name": "r²SCAN+U by independent particles, moved to HSE06's gap, without excitons, local fields, phonons or spin–orbit coupling", "program": "dft", "known_error": "We have no test on magnets, and in our tests on 54 other crystals with direct gaps over 1.2 eV, it missed the refractive index measured below the gap by 3% on average."}, "notes": ["In a magnet one shift for all transitions is crude, and those within an ion's own shell, which colour many such crystals, are missing. If p, d or f levels of Hg form a band edge, spin–orbit coupling mixes them, which can brighten a weak or forbidden transition, though not one that parity forbids, and can shrink the spread between polarisations.", "The onsets share the error of HSE06's gap. In our tests on seven magnetic oxides of Ti or V, HSE06's gap was 0.9 to 2.2 eV wider than the measured one.", "The remaining notes are on the crystal's structure and ground state.", "In our tests on oxides, the gap in r²SCAN with a U missed measured ones by 0.5 eV on average, and was about as often too wide as too narrow.", "r²SCAN+U can choose the wrong magnetic order, or give one to a crystal that really has none."], "caution": "The crystal's structure or ground state is in some doubt; see the notes after the results.", "values": {"refractive_index_at_long_wavelengths": 1.77, "electronic_permittivity": 3.13, "refractive_index_at_589_nm": 1.81, "refractive_index_at_589_nm_by_polarisation": {"at 39° from a": 1.77, "at 49° from b": 1.8, "at 42° from b": 1.86}, "birefringence_at_long_wavelengths": 0.085, "birefringence_at_589_nm": 0.097, "abbe_number": null, "onset_of_direct_absorption_at_1_per_μm_eV": 2.73, "onset_above_band_gap_eV": 0.21, "onset_of_direct_absorption_at_10_per_μm_eV": 3.85, "direct_absorption_at_589_nm_per_μm": 0, "efficiency_of_an_ideal_solar_cell_0.5_μm_thick_by_direct_absorption_percent": 6.1}, "structure": {"cell": {"a": 4.86, "b": 6.916, "c": 8.114, "alpha": 93.03, "beta": 93.28, "gamma": 106.1}, "sites": [["Hg", "1a", 0, 0, 0], ["V", "1b", 0, 0, 0.5], ["V", "1e", 0.5, 0.5, 0], ["P", "2i", 0.0286, 0.6406, 0.7577], ["P", "2i", 0.3804, 0.7576, 0.3071], ["O", "2i", 0.1234, 0.8188, 0.6589], ["O", "2i", 0.1332, 0.3034, 0.0901], ["O", "2i", 0.1737, 0.8873, 0.3108], ["O", "2i", 0.2071, 0.5317, 0.3479], ["O", "2i", 0.2673, 0.5569, 0.8169], ["O", "2i", 0.3747, 0.1918, 0.5623], ["O", "2i", 0.4702, 0.742, 0.1293]], "relaxed_in": "r²SCAN+U (U = 1 eV on V)", "starting_structure": "a measured one from the Crystallography Open Database"}, "ground_state": {"method": "r²SCAN+U", "program": "dft", "energy_above_hull_meV_per_atom": 0, "magnetic_order": "ferromagnetic", "kind_of_order_is_decided_in_this_method": false}, "notes_on_the_results": {"notes": ["Every transition is moved up by 1.35 eV, which makes the least direct gap 2.71 eV, as in HSE06. The band gap in HSE06 is 2.52 eV, and without a phonon or the flip of a spin nothing is absorbed between the two.", "The transition across r²SCAN+U's least direct gap, at Γ, is forbidden or nearly so: its Kane energy 2|p|²/m is under 0.01 eV. No transition at that point up to 3.0 eV higher has a mean Kane energy of 1 eV.", "Some polarisation reaches 1 per μm at 2.72 eV, and each has done so by 3.14 eV. But they don't all reach it at once until 4.99 eV.", "Up to 10 eV, the mean ε₂, smoothed, has 5 peaks, of which the lowest in energy and the most prominent are 0.37 at 3.3 eV, 0.73 at 3.9 eV, 0.98 at 5.5 eV and 2.4 at 8.5 eV.", "The mean index rises by 0.0476 from 656 to 486 nm, for an Abbe number of 17.0, which doesn't count, since the crystal absorbs at or near those wavelengths.", "Sunlight (AM1.5G) offers 5.9 mA/cm² above the band gap of 2.52 eV, of which a film 500 nm thick on a mirror, with no reflection at its front, absorbs 3.0 by direct transitions. With only the radiative loss of a perfect absorber with that gap, a film's efficiency would be 6.1%.", "The remaining notes are on the crystal's structure and ground state.", "The magnetic order is undecided, since the lowest states are too close to rank with confidence.", "The gap depends on the order: in r²SCAN+U and on the same k-points, another state, with opposed spins and no net moment, has a gap that is 0.11 eV wider."]}, "run_times": {"this_property": ["HSE06 single point with band energies (21 atoms, 30 k-points, bands at 8 k-points, spin-polarised): 1.7 min on 16 vCPUs (AMD EPYC).", "r²SCAN+U single point with independent-particle optics, 2 runs (21 atoms, 192 k-points, spin-polarised): 2.2 min (1 k-point for the optics, 37 empty bands) and 23 min (69 empty bands) on 16 vCPUs (AMD EPYC).", "Together these used 7.3 vCPU-hours."]}}